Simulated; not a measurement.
{"formula": "SrHCl3", "space_group": "P2_1/c", "property": "orbital make-up of the electronic states", "method": {"name": "r²SCAN, with Löwdin's projections of the states", "program": "our DFT code", "known_error": "In our tests on 61 crystals, our DFT code and VASP agreed within 0.05 eV on a centre and 1 point on a share nine times in ten, but another choice of orbitals often changes a share by 10 to 60% of itself, and typically moves a centre by 0.1 eV, or by 0.3 for an early metal's d and 0.7 for a metal's p."}, "notes": ["Our DFT code projects the states on free atoms' orbitals, made orthogonal by Löwdin's method, and our own script averages over energy, so counts and shares are approximate.", "A shell's centre is the mean energy of the middle 80% of its filled states, over all its element's atoms, and its marks are the means around their 10% and 90% points. Its count includes its share of the bonds, so a formally empty shell has one too.", "Energies are from the valence-band top, and states are counted down to −12 eV, or −17 for Cl 3p. A shell may have gaps between its marks, so its centre is a mean and needn't be a level. Weight in a distant band can pull a mark far out, and the centre too.", "The shares of the highest filled and the lowest empty state are means over any states that are degenerate with them. Those within 0.3 eV can differ, since a flatter band nearby can outweigh that state.", "The empty d shell of Sr is projected on for the shares, and not for the counts.", "The d shell of Sr is wide enough to take in part of the neighbours' states, so its weight in the filled states can be too high.", "The remaining notes are on the crystal's structure and ground state.", "The gap of a halide in r²SCAN is typically 25 to 35% too narrow, by our tests."], "caution": "Some of these results are doubtful; see the notes after them.", "structure": {"cell": {"a": 7.637, "b": 8.22, "c": 10.644, "beta": 134.23}, "sites": [["Sr", "4e", 0.1171, 0.1365, 0.2429], ["H", "4e", 0.2856, 0.5526, 0.156], ["Cl", "4e", 0.1175, 0.1623, 0.9695], ["Cl", "4e", 0.2863, 0.0036, 0.7759], ["Cl", "4e", 0.3284, 0.6347, 0.0095]], "relaxed_in": "r²SCAN", "starting_structure": "a calculated one from the Alexandria database"}, "values": {"filled_shells": {"H 1s": {"electrons_per_atom": 0.5, "centre_eV": -5.15, "lower_mark_eV": -5.3, "upper_mark_eV": -4.3}, "Cl 3p": {"electrons_per_atom": 5.7, "centre_eV": -1.22, "lower_mark_eV": -3.4, "upper_mark_eV": -0.3}}, "shares_within_0.3_eV_of_the_valence_band_top_percent": {"Cl 3p": 98, "Sr 4d": 2, "the rest": 1}, "shares_within_0.3_eV_of_the_conduction_band_bottom_percent": {"H 1s": 12, "Sr 4d": 7, "Cl 3p": 5, "the rest": 77}, "shares_of_the_highest_filled_state_percent": {"Cl 3p": 99, "the rest": 1}, "shares_of_the_lowest_empty_state_percent": {"H 1s": 10, "Sr 4d": 3, "Cl 3p": 3, "the rest": 85}}, "ground_state": {"method": "r²SCAN", "program": "our DFT code", "energy_above_hull_meV_per_atom": 23, "magnetic_order": "none"}, "notes_on_the_results": {"notes": ["The rest of the states lies in shells that aren't named, such as most elements' outer s, or in no orbital, as between the atoms. At the conduction-band bottom it is so large that the named shells are a poor description. Most metals' empty p shells aren't projected on, so their neighbours' counts and shares take in part of that weight."]}, "run_times": {"this_property": ["Our DFT code, r²SCAN single point with density of states, 2 runs (20 atoms, 48 k-points, 448-point k-mesh for the density of states): 52 to 54 s each on 16 vCPUs (Intel Xeon).", "Of these, the runs added for the analysis of the shells (methods run: r²SCAN) used 14 vCPU-minutes.", "Of these, the runs added for the analysis of the band edges (methods run: r²SCAN) used 14 vCPU-minutes.", "A calculation may also rest on runs that weren't added for it."]}}